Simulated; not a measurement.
{"formula": "Ra2H2Po", "space_group": "I4/mmm", "property": "effective masses", "method": {"name": "r²SCAN+rVV10 without spin–orbit coupling or phonons, as the bare bands' conductivity masses, averaged over each edge's carriers at 300 K", "program": "The DFT code and BoltzTraP2 26.3.1", "known_error": "Without spin–orbit coupling, masses in compounds of Tl, Pb, Bi, Po or At can be far off, and in our tests on two lead chalcogenides were about four times the measured ones or more."}, "notes": ["A carrier's mass is the harmonic mean over directions.", "The distance to the next band is the least at one k-point, among the states within 0.1 eV of the edge.", "Spin–orbit coupling on its heavy atoms can change the masses markedly.", "Coordinates of k are in the reciprocal axes of the conventional cell.", "The remaining notes are on the crystal's structure and ground state.", "Nearly all the compounds of Po and Ra from which the hull is built are copies of like elements' compounds, so a missing competing phase is likelier than usual.", "Without spin–orbit coupling, the gap in r²SCAN+rVV10 of a compound of Pb, Bi or Po can be far wider than the real one, as it is in PbTe and Bi₂Te₃.", "With spin–orbit coupling a gap in r²SCAN+rVV10 is usually too narrow, so it needn't be nearer the real one than the gap without."], "caution": "Some of these results are doubtful; see the notes after them.", "structure": {"cell": {"a": 4.577, "c": 14.289}, "sites": [["Ra", "4e", 0, 0, 0.357], ["H", "4d", 0, 0.5, 0.25], ["Po", "2a", 0, 0, 0]], "relaxed_in": "r²SCAN+rVV10", "starting_structure": "a guess, made by putting other elements into another crystal's structure, with its cell estimated from like compounds, by learned potentials and a fit to DFT's volumes"}, "values": {"electron_mass_mₑ": 0.35, "electron_masses_by_direction_mₑ": {"in the ab plane": 0.66, "along c": 0.18}, "electron_density_of_states_mass_mₑ": 0.43, "effective_density_of_conduction_states_at_300_K_per_cm3": 7.1e+18, "conduction_bottom_at": "zone-boundary point k = (0, 0, 1)", "distance_to_the_next_conduction_band_eV": 1.49, "hole_mass_mₑ": 1.4, "hole_masses_by_direction_mₑ": {"in the ab plane": 0.96, "along c": 26}, "hole_density_of_states_mass_mₑ": 11, "effective_density_of_valence_states_at_300_K_per_cm3": 9.1e+20, "valence_top_at": "near k = (0.23, 0, 1)", "distance_to_the_next_valence_band_eV": 0.0}, "ground_state": {"method": "r²SCAN+rVV10", "program": "dft", "energy_above_hull_meV_per_atom": 0, "magnetic_order": "none"}, "notes_on_the_results": {"notes": ["With spin–orbit coupling the valence top is at Γ, so the holes' masses may differ from these."]}, "run_times": {"this_property": ["r²SCAN+rVV10 single point with band energies, 3 runs (5 atoms, 75 k-points): from 10 s (bands at 1 k-point) to 25 s (bands at 205 k-points) on 4 vCPUs (Intel Xeon), summing to 46 s.", "r²SCAN+rVV10 single point with band energies, 4 runs (5 atoms, 75 k-points): from 9 s to 12 s (both of those: bands at 320 k-points) on 16 vCPUs (Intel Xeon), summing to 43 s.", "BoltzTraP2, band interpolation and Boltzmann transport (5 atoms, 4 bands, 712 irreducible k-points): 21 s on 4 vCPUs (Intel Xeon).", "Together these used 16 vCPU-minutes."]}}